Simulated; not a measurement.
{"formula": "VNiPt2", "space_group": "I4/mmm", "property": "magnetic ground state among collinear orders", "method": {"name": "r²SCAN", "program": "dft", "known_error": "On metals of V to Ni other than oxides and halides in our tests, it told rightly whether a magnet has a net moment or is an antiferromagnet in 82 of 96, made strong magnets' net moments 14% too large on average, and gave moments to 13 of 22 that have no magnetic order. Its competing phases and elements may have used any of our builds. Put on one zero, their energies agreed within 0.13 meV per atom in nine of ten, but about one magnetic run in fifty ended in another state."}, "notes": ["The moments are spins alone, and a site's is that within a sphere whose radius is about 0.4 of its atom's shortest bond.", "The values with spin–orbit coupling rest on a further run, with no atom moved and the spins started along c. All the others leave it out.", "Plain r²SCAN's moments in the antiferromagnetic metals that we tested were about right where the measured ones are large, but 1 to 2 μB too high where those are about 2 μB or less. Plain r²SCAN also gives moments, small or large, to many metals that have no magnetic order."], "caution": "Some of these results are doubtful; see the notes after them.", "values": {"magnetic_order": "antiferromagnetic", "kind_of_order_is_decided_in_this_method": true, "net_moment_μB_per_formula_unit": 0.0, "site_moments_μB": {"V": [1.04, -1.04], "Ni": [0.31, -0.31]}, "with_spin_orbit": {"sizes_of_spin_moments_μB": {"V": 1.02, "Ni": 0.31}}, "without_it_on_the_same_k_points": {"sizes_of_spin_moments_μB": {"V": 1.05, "Ni": 0.32}}, "list_of_orders": [{"order": "the ground state's order (spins opposed in all of the V–V pairs at 3.81 Å and half at 4.58 Å)", "energy_meV_per_magnetic_atom": -23}, {"order": "spins opposed in none of the V–V pairs at 3.81 Å and all at 4.58 Å (0.7 μB on V)", "energy_meV_per_magnetic_atom": -12.4}, {"order": "no moments", "energy_meV_per_magnetic_atom": -1.1}, {"order": "parallel spins (0.3 μB on V)", "energy_meV_per_magnetic_atom": 0}]}, "structure": {"cell": {"a": 3.806, "c": 7.453}, "sites": [["V", "2a", 0, 0, 0], ["Ni", "2b", 0, 0, 0.5], ["Pt", "4d", 0, 0.5, 0.25]], "relaxed_in": "r²SCAN", "starting_structure": "a calculated one from the Open Quantum Materials Database"}, "ground_state": {"method": "r²SCAN", "program": "dft", "energy_above_hull_meV_per_atom": 0}, "notes_on_the_results": {"notes": ["By their coarse meshes of k-points, the list's energies can be several meV off.", "Spins are opposed in all of the V–V pairs at 3.81 Å and in half at 4.60 Å. The spins form alternating (110) layers, 2.7 Å apart.", "This is the lowest state found from six collinear starts. The list's distances and energies, per V, are from rougher runs with fewer k-points, on the structure relaxed from parallel spins. With the two compared states relaxed and with the full k-points, this state lies 23 meV per V below parallel spins."]}}